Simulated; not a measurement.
{"formula": "GdNb2O6", "space_group": "P-1", "property": "refractive index and optical absorption", "method": {"name": "r²SCAN by independent particles, moved to HSE06's gap, without excitons, local fields, phonons or spin–orbit coupling", "program": "dft", "known_error": "We have no test on magnets, and in our tests on 54 other crystals with direct gaps over 1.2 eV, it missed the refractive index measured below the gap by 3% on average."}, "notes": ["The onsets share the error of HSE06's gap. In our one test on a magnet of a 4d or 5d metal HSE06's gap was about 2 eV wider than the measured one, and in 44 magnetic insulators of 3d metals it missed by 0.7 eV on average.", "Coordinates of k are in the reciprocal axes of the conventional cell.", "The remaining notes are on the crystal's structure and ground state.", "r²SCAN can choose the wrong magnetic order, or give one to a crystal that really has none."], "caution": "Some of these results are doubtful; see the notes after them.", "values": {"refractive_index_at_long_wavelengths": 2.52, "electronic_permittivity": 6.5, "refractive_index_at_589_nm": 1.67, "refractive_index_at_589_nm_by_polarisation": {"at 3° from c": 1.35, "at 36° from a": 1.6, "at 51° from b": 2.06}, "birefringence_at_long_wavelengths": 0.923, "birefringence_at_589_nm": 0.71, "abbe_number": null, "onset_of_direct_absorption_at_1_per_μm_eV": 1.31, "onset_above_band_gap_eV": 0.03, "onset_of_direct_absorption_at_10_per_μm_eV": 1.35, "direct_absorption_at_589_nm_per_μm": 13, "efficiency_of_an_ideal_solar_cell_0.5_μm_thick_by_direct_absorption_percent": 31.8}, "structure": {"cell": {"a": 5.432, "b": 6.836, "c": 7.71, "alpha": 73.98, "beta": 69.74, "gamma": 69.92}, "sites": [["Gd", "2i", 0.0159, 0.0195, 0.2308], ["Nb", "2i", 0.2538, 0.3673, 0.3477], ["Nb", "2i", 0.2772, 0.3827, 0.8366], ["O", "2i", 0.1387, 0.3869, 0.1217], ["O", "2i", 0.1654, 0.4341, 0.598], ["O", "2i", 0.1891, 0.1127, 0.9099], ["O", "2i", 0.1973, 0.1017, 0.4413], ["O", "2i", 0.3415, 0.6903, 0.2312], ["O", "2i", 0.3658, 0.6944, 0.7435]], "relaxed_in": "r²SCAN", "starting_structure": "a calculated one from the Alexandria database"}, "ground_state": {"method": "r²SCAN", "program": "dft", "energy_above_hull_meV_per_atom": 87, "magnetic_order": "ferromagnetic", "kind_of_order_is_decided_in_this_method": false}, "notes_on_the_results": {"notes": ["Every transition is moved up by 0.91 eV, which makes the least direct gap 1.31 eV, as in HSE06. The band gap in HSE06 is 1.28 eV, and without phonons nothing is absorbed between the two.", "The transition across r²SCAN's least direct gap, at a point near k = (0.41, 0.22, 0.56), is weak: its Kane energy 2|p|²/m is 0.15 eV, as a mean over polarisations. No transition at that point up to 3.0 eV higher has a mean Kane energy of 1 eV. But absorption is strong just above that gap, so the transition across the least direct gap doesn't describe the edge.", "Some polarisation reaches 1 per μm at 1.31 eV, and at 1.47 eV all of them do, a spread of 0.15 eV. The first polarisation lies at 6° from c and the last at 51° from b, 85° apart.", "Up to 8 eV, the mean ε₂, smoothed by 0.1 eV, has peaks of 7.9 at 1.5 eV and 6.0 at 6.5 eV.", "Light of 589 nm lies above the direct gap, so the index there is the real part of a complex one, which we haven't tested and which can change fast with the wavelength. The mean index doesn't rise from 656 nm to 486, where it is 1.84 and 1.73, so it has no Abbe number.", "The mean indices, the absorption, its onsets and the efficiency are from n and k averaged over the three principal polarisations, whose permittivities are the eigenvalues of the complex tensor. The electronic permittivity is the mean of those eigenvalues in the static limit, and so needn't be the mean index squared. At 589 nm the three polarisations have indices of 1.35, 1.60 and 2.06, and coefficients 4πk/λ of 31, 7.5 and 1.4 per μm. The onsets that are given for single polarisations are for linear ones, which needn't be these. Where the polarisations differ much, a real film or powder can be far from their mean, depending on its grains' size and orientation. Strong transitions at lower photon energies push at least one polarisation's ε₁ near or below zero there. Local fields and those transitions' lifetimes would move and weaken that resonance, so the values at this wavelength are only rough.", "Sunlight (AM1.5G) offers 36.2 mA/cm² above the band gap of 1.28 eV, of which a film 500 nm thick on a mirror, with no reflection at its front, absorbs 35.0. With only the radiative loss of a perfect absorber with that gap, a film's efficiency would be 31.8%. That is as uncertain as the absorption near the edge.", "The shift exceeds the gap that it corrects, so the strength of the absorption near the edge is uncertain. Where that absorption is strong, the index is uncertain too, even at long wavelengths. In a magnet one shift for all transitions is crude, and those within an ion's own shell, which colour many such crystals, are missing. r²SCAN misplaces the f levels of Gd, so the transitions from or to them are unreliable.", "HSE06 can hold up moments and open a false gap in a compound of a 4d or 5d metal that is really a metal, as many ruthenates and molybdates are.", "The remaining notes are on the crystal's structure and ground state.", "The crystal's relaxation began in space group C2/m with 9 atoms in the primitive cell, and didn't keep that symmetry.", "The magnetic order is undecided, since an order that lay near or below parallel spins in rougher runs has no final run on this structure.", "Without a U, the gap in r²SCAN of a compound with moments on an open d shell can be several times too narrow."]}, "run_times": {"this_property": ["HSE06 single point with band energies (18 atoms, 36 k-points, bands at 9 k-points, spin-polarised): 1.9 min on 16 vCPUs (Intel Xeon).", "PBEsol+U single point (18 atoms, 12 k-points, spin-polarised): 23 s on 4 vCPUs (Intel Xeon).", "PBEsol+U single point (18 atoms, 12 k-points, spin-polarised): 4 s on 16 vCPUs (Intel Xeon).", "PBEsol+U search for the lowest filling of the orbitals (18 atoms, 12 k-points, spin-polarised, light settings): 2.2 min on 4 vCPUs (Intel Xeon).", "HSE06 single point with band energies (18 atoms, 36 k-points, bands at 9 k-points, spin-polarised): 6.8 min on 16 vCPUs (Intel Xeon).", "r²SCAN single point with independent-particle optics, 2 runs (18 atoms, 168 k-points, spin-polarised): 4.8 min (1 k-point for the optics, 66 empty bands) and 78 min (98 empty bands, k·p interpolation between the k-points) on 4 vCPUs (Intel Xeon).", "Together these used 8.0 vCPU-hours."]}}